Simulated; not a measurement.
{"formula": "BaZnSi", "space_group": "C2/m", "property": "band gap", "method": {"name": "HSE06, without phonons or spin–orbit coupling", "program": "dft", "known_error": "In our tests HSE06 closed several narrow gaps, of up to 0.3 eV, and an optical one of 0.75 eV. A zero can also be false where the real crystal has a lower symmetry."}, "values": {"band_gap_eV": 0.0}, "structure": {"cell": {"a": 10.736, "b": 4.781, "c": 8.004, "beta": 134.63}, "sites": [["Ba", "4i", 0.0596, 0, 0.3136], ["Zn", "4i", 0.3296, 0, 0.2425], ["Si", "4i", 0.3523, 0, 0.9197]], "relaxed_in": "r²SCAN", "starting_structure": "a guess, made by putting other elements into a known structure and scaling its cell"}, "ground_state": {"method": "r²SCAN", "program": "dft", "energy_above_hull_meV_per_atom": 111, "band_gap_eV": 0.0, "magnetic_order": "none"}, "notes_on_the_results": {"notes": ["The valence and conduction bands overlap, by at least 0.53 eV.", "The remaining notes are on the crystal's structure and ground state.", "The crystal lies 111 meV per atom above another structure of this formula, a measured one (COD 1527803) in space group P6_3/mmc."]}, "run_times": {"this_property": ["HSE06 single point with band energies (6 atoms, 135 k-points, bands at 10 k-points): 18 s on 16 vCPUs (Intel Xeon)."]}}